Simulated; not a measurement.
{"formula": "KSb5S8", "space_group": "Pc", "property": "relaxed structure and ground state", "method": {"name": "PBE+D3", "program": "dft", "in_general": "The crystal is relaxed with density functional theory in a plane-wave PAW code, using PBE+D3, with spin. That is PBE, a GGA functional, with the D3(BJ) correction for dispersion forces. DFT starts from a learned potential's guess (PET-MAD or PET-OMat) where that lies near the starting structure, and from the starting structure too where the guess goes far. A few collinear magnetic orders are tried wherever a moment survives, and the relaxation keeps the starting symmetry unless such an order lowers it. All this is at 0 K, for perfectly ordered crystals, without zero-point energy, spin–orbit coupling or a Hubbard U."}, "structure": {"cell": {"a": 8.107, "b": 19.271, "c": 11.826, "beta": 131.14}, "sites": [["K", "2a", 0, 0.0501, 0], ["K", "2a", 0.0732, 0.4424, 0.264], ["Sb", "2a", 0.0585, 0.1344, 0.7331], ["Sb", "2a", 0.2513, 0.2628, 0.2492], ["Sb", "2a", 0.2761, 0.2265, 0.5509], ["Sb", "2a", 0.4476, 0.367, 0.0534], ["Sb", "2a", 0.4897, 0.048, 0.4689], ["Sb", "2a", 0.5007, 0.4559, 0.717], ["Sb", "2a", 0.6737, 0.1505, 0.2882], ["Sb", "2a", 0.6702, 0.2108, -0.0028], ["Sb", "2a", 0.8712, 0.2858, 0.8056], ["Sb", "2a", 0.904, 0.3523, 0.5282], ["S", "2a", 0.0368, 0.1565, 0.2155], ["S", "2a", 0.0591, 0.4011, 0.8493], ["S", "2a", 0.0796, 0.1101, 0.5367], ["S", "2a", 0.0889, 0.4617, 0.5433], ["S", "2a", 0.2519, 0.2767, 0.7324], ["S", "2a", 0.2882, 0.2244, 0.0701], ["S", "2a", 0.427, 0.0841, 0.9577], ["S", "2a", 0.4732, 0.4, 0.266], ["S", "2a", 0.5066, 0.3439, 0.5929], ["S", "2a", 0.5123, 0.0342, 0.2736], ["S", "2a", 0.5554, 0.4912, 0.0515], ["S", "2a", 0.631, 0.1959, 0.4662], ["S", "2a", 0.6548, 0.1647, 0.7976], ["S", "2a", 0.8529, 0.3231, 0.0017], ["S", "2a", 0.8778, 0.0187, 0.689], ["S", "2a", 0.9025, 0.2924, 0.3407]], "relaxed_in": "PBE+D3", "starting_structure": "a calculated one from the Materials Project", "before_relaxation": {"space_group": "Pc", "cell": {"a": 8.375, "b": 19.658, "c": 12.339, "beta": 131.91}, "sites": [["K", "2a", 0, 0.0506, 0], ["K", "2a", 0.0701, 0.4425, 0.2672], ["Sb", "2a", 0.0694, 0.1277, 0.739], ["Sb", "2a", 0.2727, 0.2591, 0.261], ["Sb", "2a", 0.2852, 0.2284, 0.5671], ["Sb", "2a", 0.4382, 0.3729, 0.059], ["Sb", "2a", 0.4984, 0.0451, 0.4709], ["Sb", "2a", 0.4991, 0.4591, 0.72], ["Sb", "2a", 0.6744, 0.1516, 0.2994], ["Sb", "2a", 0.695, 0.2163, 0.0095], ["Sb", "2a", 0.8708, 0.2893, 0.8156], ["Sb", "2a", 0.9265, 0.3507, 0.5367], ["S", "2a", 0.0456, 0.1606, 0.2173], ["S", "2a", 0.0553, 0.4003, 0.8542], ["S", "2a", 0.0817, 0.1117, 0.5479], ["S", "2a", 0.1004, 0.459, 0.5546], ["S", "2a", 0.2536, 0.2793, 0.734], ["S", "2a", 0.3062, 0.2233, 0.0896], ["S", "2a", 0.4256, 0.0807, 0.9591], ["S", "2a", 0.4696, 0.4059, 0.2628], ["S", "2a", 0.5157, 0.341, 0.6089], ["S", "2a", 0.5184, 0.037, 0.2827], ["S", "2a", 0.5389, 0.4934, 0.0532], ["S", "2a", 0.6364, 0.1969, 0.4676], ["S", "2a", 0.6543, 0.1684, 0.8114], ["S", "2a", 0.8676, 0.3228, 0.0107], ["S", "2a", 0.8795, 0.0176, 0.6876], ["S", "2a", 0.9205, 0.2935, 0.3573]]}}, "values": {"volume_Å3_per_atom": 24.85, "density_g_per_cm3": 4.32, "formation_energy_eV_per_atom": -0.454, "band_gap_eV": 1.38, "least_direct_gap_eV": 1.4, "magnetic_order": "none"}, "notes_on_the_results": {"notes": ["Relaxed KSb₅S₈: space group Pc, 56 atoms in the primitive cell, 24.85 Å³ per atom, 4.32 g/cm³", "Neighbours: K1 has 9 S (7 at 3.10 to 3.39 and 2 at 3.86 to 3.87 Å) and 1 Sb at 3.85 Å [1 more S at 4.38 Å]. K2 has 9 S at 3.21 to 3.62 Å. Sb1 has 5 S (3 at 2.48 to 2.54 and 2 at 3.00 to 3.16 Å) [1 more S at 3.55 Å]. Sb2 has 5 S at 2.44 to 3.13 Å [1 more S at 3.49 Å]. Sb3 has 5 S at 2.48 to 2.76 Å [SbS₅ square pyramid]. Sb4 has 5 S (3 at 2.47 to 2.55 and 2 at 3.10 to 3.27 Å) [SbS₃ trigonal pyramid; 1 more S at 3.47 Å]. Sb5 has 4 S (3 at 2.45 to 2.58 and 1 at 3.08 Å) [SbS₄, all to one side, with angles of 80 to 167°; 1 more S at 3.52 Å]. Sb6 has 4 S at 2.49 to 2.87 Å [SbS₄, all to one side, with angles of 80 to 160°]. Sb7 has 6 S at 2.50 to 3.26 Å [1 more S at 3.57 Å]. Sb8 and Sb9 have 5 S (3 at 2.45 to 2.60 and 2 at 2.88 to 2.99 Å) [more S from 3.53 Å]. Sb10 has 5 S (4 at 2.49 to 2.90 and 1 at 3.26 Å) [1 more S at 3.52 Å]. S1 has 2 Sb at 2.54 and 2.55 Å (93° apart) and 1 K at 3.13 Å. S2 has 3 Sb (1 at 2.49, 1 at 2.55 and 1 at 3.26 Å, the nearest two 100° apart) and 1 K at 3.21 Å. S3 and S14 have 3 Sb at 2.48 to 2.81 Å and 1 K at 3.12 to 3.29 Å. S4, S10, S11 and S15 have 2 Sb at 2.45 to 2.55 Å (98 to 115° apart) and 2 K at 3.18 to 3.39 Å. S5 has 4 Sb (2 at 2.48 to 2.64 and 2 at 2.99 to 3.16 Å, the nearest two 94° apart). S6 has 4 Sb (1 at 2.44 and 3 at 2.80 to 3.10 Å) and 1 K at 3.86 Å. S7 has 4 Sb (2 at 2.54 to 2.58 and 2 at 2.98 to 3.26 Å, the nearest two 119° apart) and 1 K at 3.87 Å. S8 has 4 Sb (1 at 2.47 and 3 at 2.87 to 3.13 Å) and 1 K at 3.33 Å. S9 has 3 Sb (1 at 2.56, 1 at 2.63 and 1 at 2.76 Å) and 1 K at 3.62 Å. S12 has 4 Sb at 2.50 to 3.08 Å. S13 has 3 Sb (1 at 2.45, 1 at 2.75 and 1 at 2.88 Å) and 1 K at 3.10 Å. S16 has 5 Sb (2 at 2.49 to 2.66 and 3 at 3.13 to 3.53 Å, the nearest two 93° apart) and 1 K at 3.57 Å. The shortest Sb–Sb distance is 3.51 Å and K–Sb 3.80 Å.", "DFT ends in this structure both from the starting structure and from a learned potential's guess.", "Formation energy: −0.454 eV per atom, from bcc K (space group Im-3m), rhombohedral Sb (space group R-3m) and orthorhombic S₈ (space group Fddd).", "Magnetism: no moments survive from a start with parallel spins.", "Band gap (PBE+D3): 1.38 eV, indirect, from a point near k = (0.28, 0.03, 0.12) to a point near k = (0.18, 0.04, 0.14). At their nearest, the two edges' k-points lie 0.09 Å⁻¹ apart. The least direct gap is 1.40 eV, at a point near k = (0.22, 0.05, 0.13). Here k is in the reciprocal axes of the conventional cell."]}, "run_times": {"this_calculation": ["The learned potential PET-MAD, first guess at the structure, which DFT may not use (56 atoms): 15 s on 4 vCPUs (Intel Xeon).", "PBE+D3 single point, 3 runs (56 atoms): from 30 s (8 k-points, spin-polarised) to 47 s (30 k-points) on 16 vCPUs (AMD EPYC), summing to 1.8 min.", "PBE+D3 relaxation, 2 runs (56 atoms): 43 s (6 k-points, 8 steps) and 51 s (8 k-points, 10 steps) on 16 vCPUs (Intel Xeon).", "PBE+D3 single point with band energies, 3 runs (56 atoms, 8 k-points): from 64 s (bands at 32 k-points) to 2.0 min (bands at 54 k-points) on 16 vCPUs (AMD EPYC), summing to 4.5 min.", "s-dftd3, D3 dispersion energies at several volumes (56 atoms): 1 s on 4 vCPUs (AMD EPYC).", "Together these used 2.1 vCPU-hours."]}}